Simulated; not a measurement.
{"formula": "TlCu2TaS4", "space_group": "Ama2", "property": "effective masses", "method": {"name": "r²SCAN without spin–orbit coupling or phonons, as the bare bands' conductivity masses, averaged over each edge's carriers at 300 K", "program": "The DFT code and BoltzTraP2 26.3.1", "known_error": "Without spin–orbit coupling, masses in compounds of Tl, Pb, Bi, Po or At can be far off, and in our tests on two lead chalcogenides were about four times the measured ones or more."}, "notes": ["A carrier's mass is the harmonic mean over directions.", "The distance to the next band is the least at one k-point, among the states within 0.1 eV of the edge.", "Spin–orbit coupling on its heavy atoms can change the masses markedly.", "Coordinates of k are in the reciprocal axes of the conventional cell.", "The remaining notes are on the crystal's structure and ground state.", "r²SCAN puts Cu's and Ag's filled d levels too high, so such a compound's gap is typically 0.6 to 1.1 eV too narrow, and can close.", "With spin–orbit coupling a gap in r²SCAN is usually too narrow, so it needn't be nearer the real one than the gap without."], "values": {"electron_mass_mₑ": 1.3, "electron_masses_by_direction_mₑ": {"along a": 0.99, "along b": 1.1, "along c": 2.8}, "electron_density_of_states_mass_mₑ": 3.3, "effective_density_of_conduction_states_at_300_K_per_cm3": 1.5e+20, "conduction_bottom_at": "zone-boundary point k = (0, 0.5, 0.5)", "distance_to_the_next_conduction_band_eV": 0.0, "hole_mass_mₑ": 1.7, "hole_masses_by_direction_mₑ": {"along a": 0.68, "along b": 6.8, "along c": 6.8}, "hole_density_of_states_mass_mₑ": 2.5, "effective_density_of_valence_states_at_300_K_per_cm3": 1e+20, "valence_top_at": "zone-boundary point k = (0, 1, 0)", "distance_to_the_next_valence_band_eV": 0.02}, "structure": {"cell": {"a": 7.418, "b": 18.394, "c": 5.521}, "sites": [["Tl", "4b", 0.25, 0.1815, 0], ["Cu", "4a", 0, 0, 0.2265], ["Cu", "4b", 0.25, 0.394, 0.2084], ["Ta", "4b", 0.25, 0.3885, 0.7079], ["S", "4b", 0.25, 0.2909, 0.4539], ["S", "4b", 0.25, 0.493, 0.4715], ["S", "8c", 0, 0.106, 0.4525]], "relaxed_in": "r²SCAN", "starting_structure": "a measured one from the Crystallography Open Database"}, "ground_state": {"method": "r²SCAN", "program": "dft", "energy_above_hull_meV_per_atom": 0, "magnetic_order": "none"}, "run_times": {"this_property": ["r²SCAN single point with band energies, 6 runs (16 atoms, 24 k-points): from 11 s (bands at 37 k-points) to 52 s (bands at 320 k-points) on 16 vCPUs (AMD EPYC), summing to 3.5 min.", "BoltzTraP2, band interpolation and Boltzmann transport (16 atoms, 8 bands, 610 irreducible k-points): 16 s on 4 vCPUs (AMD EPYC).", "Together these used 58 vCPU-minutes."]}}